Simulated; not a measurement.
{"formula": "Eu2Pt3Si5", "space_group": "Ibam", "property": "magnetic ordering temperature, exchange couplings and magnons", "method": {"name": "r²SCAN+U (U = 5.4 eV on Eu) linear response, with a classical Monte Carlo", "program": "The DFT code and UppASD 6.0.2"}, "notes": ["These values belong to the calculated collinear order, which may well not be the real one, and another order would have others.", "The spins are turned slightly, with all the electrons free to relax, and the energy is mapped on E = −Σ J e·e over pairs of unit vectors, so a positive J favours parallel spins.", "The model leaves out anisotropy, which can hold a collinear order against a small gain.", "The Curie–Weiss temperature is much rougher than an ordering temperature, and can have the wrong sign where couplings compete.", "A coupling's neighbours are the number of such pairs that an atom of its first site has, on average.", "The values leave out spin–orbit coupling.", "The remaining notes are on the crystal's structure and ground state.", "r²SCAN puts Eu's filled 4f levels too high, which narrows the gap of a compound of divalent Eu or closes it, and its volume can be 5% too small. It also binds trivalent Eu too weakly, by about 0.6 eV for each Eu atom beyond its usual error, in our test against measurement.", "r²SCAN can choose the wrong magnetic order in a metal."], "caution": "Some of these results are doubtful; see the notes after them.", "structure": {"cell": {"a": 10.029, "b": 11.63, "c": 6.029}, "sites": [["Eu", "8j", 0.2326, 0.3706, 0], ["Pt", "4a", 0, 0, 0.25], ["Pt", "8j", 0.1122, 0.6359, 0], ["Si", "4b", 0.5, 0, 0.25], ["Si", "8g", 0, 0.2298, 0.25], ["Si", "8j", 0.149, 0.1114, 0]], "relaxed_in": "r²SCAN", "starting_structure": "a measured one from the Crystallography Open Database"}, "values": {"neel_temperature_K": null, "mean_field_temperature_K": null, "curie_weiss_temperature_K": -34, "model_keeps_the_order": false, "magnon_bandwidth_meV": null, "mean_spins_with_what_they_induce_μB": {"Eu": 6.99}, "chief_couplings": [{"pair": "Eu–Eu", "distance_Å": 4.13, "neighbours": 2, "spins": "opposed", "J_meV": -1.48}, {"pair": "Eu–Eu", "distance_Å": 4.26, "neighbours": 2, "spins": "parallel", "J_meV": -1.05}, {"pair": "Eu–Eu", "distance_Å": 5.75, "neighbours": 2, "spins": "parallel", "J_meV": -0.32}, {"pair": "Eu–Eu", "distance_Å": 6.03, "neighbours": 2, "spins": "parallel", "J_meV": 0.2}, {"pair": "Eu–Eu", "distance_Å": 6.15, "neighbours": 1, "spins": "opposed", "J_meV": -0.86}, {"pair": "Eu–Eu", "distance_Å": 6.15, "neighbours": 2, "spins": "opposed", "J_meV": -0.61}, {"pair": "Eu–Eu", "distance_Å": 8.25, "neighbours": 4, "spins": "parallel", "J_meV": -0.25}, {"pair": "Eu–Eu", "distance_Å": 8.25, "neighbours": 4, "spins": "parallel", "J_meV": -0.08}, {"pair": "Eu–Eu", "distance_Å": 9.8, "neighbours": 1, "spins": "opposed", "J_meV": 0.57}]}, "measured": ["The measured Néel temperature is 19 K, by magnetic susceptibility, on randomly oriented single crystals (Sarkar et al., Journal of Solid State Chemistry, 2015)."], "ground_state": {"method": "r²SCAN", "program": "dft", "energy_above_hull_meV_per_atom": 0, "magnetic_order": "antiferromagnetic"}, "notes_on_the_results": {"notes": ["Europium's couplings are weak, so they can be sensitive to the PAW data, to the U, and to the orbitals on which that acts, which here are orthogonalised pseudo-atomic ones.", "In this calculation it is a metal.", "All of one atom's couplings add up to: Eu +3.01 meV. In such a sum each counts as positive where it favours this order. The model fades them out between 12 and 24 Å, and each sum is of the faded ones, though the chief couplings are given whole. Couplings that aren't listed change these sums markedly. In the model, parallel spins lie 5.9 meV per spin above this order, with the structure held.", "Cooled in UppASD, the model ends in a spiral or canted state, 1.3 meV per spin below this order. That gain is 45.9% of the cooled state's energy. In that state the Eu–Eu pairs at 4.26 Å that are parallel in this order have a mean cosine of −0.89, and the Eu–Eu pairs at 6.15 Å that are opposed in this order have a mean cosine of −0.13.", "In a classical Monte Carlo (UppASD) the cooled state orders at 11 K, against 22 K in mean field. Since that state isn't the collinear order that was calculated, neither of its temperatures is given as a value. Couplings from small turns may not hold so far from the calculated order, so they suggest only that turning some spins would lower it.", "The response is on a k-mesh of 375 points, with a smearing of 0.1 eV.", "A metal's distant couplings converge slowly. In our test on 142 metals of up to 16 atoms, by the force theorem, a k-mesh 1.5 times as fine, with the couplings faded out by 36 Å, changed the mean-field temperature by a median 1%. It changed those stiffnesses and magnon speeds that we would give as values by a median 3%, and one in ten by over 14%, and it reversed the order's stability against small turns in 9 of the metals.", "The remaining notes are on the crystal's structure and ground state.", "Spin–orbit coupling takes the ground state's density of states at the Fermi level from 0.42 to 0.56 per eV per atom."]}, "run_times": {"this_property": ["r²SCAN+U single point (20 atoms, 45 k-points, spin-polarised, light settings): 35 s on 4 vCPUs (AMD EPYC).", "r²SCAN+U single point with exchange couplings (20 atoms, 375 k-points, spin-polarised): 38 min on 60 vCPUs (Intel Xeon).", "UppASD, classical Heisenberg Monte Carlo temperature scan with the model's ground state (4 spins and 1,324 couplings per cell, supercells of some thousands of spins): 4.5 min on 2 vCPUs (AMD EPYC).", "Together these used 38 vCPU-hours."]}}